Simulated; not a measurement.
{"formula": "Na3LaP2", "space_group": "P-3m1", "property": "refractive index and optical absorption", "method": {"name": "r²SCAN by independent particles, moved to HSE06's gap, without excitons, local fields, phonons or spin–orbit coupling", "program": "dft", "known_error": "In our tests on 54 crystals with direct gaps over 1.2 eV, it missed the refractive index measured below the gap by 3% on average, while Abbe numbers were about a quarter too high, and absorption near the edge was often only half the measured."}, "notes": ["r²SCAN misplaces the f levels of La, so the transitions from or to them are unreliable.", "The onsets share the error of HSE06's gap. In our tests on 150 semiconductors to which it gave 1 to 4 eV, HSE06 missed the measured gap by 0.3 eV on average, and was up to about 1 eV too narrow in ionic ones.", "The remaining notes are on the crystal's structure and ground state.", "The gap in r²SCAN is typically 20 to 30% too narrow, by our tests."], "structure": {"cell": {"a": 4.615, "c": 7.306}, "sites": [["Na", "1a", 0, 0, 0], ["Na", "2d", "1/3", "2/3", 0.1613], ["La", "1b", 0, 0, 0.5], ["P", "2d", "1/3", "2/3", 0.7299]], "relaxed_in": "r²SCAN", "starting_structure": "a calculated one from the Alexandria database"}, "values": {"refractive_index_at_long_wavelengths": 2.85, "electronic_permittivity": 8.15, "refractive_index_at_589_nm": 3.71, "refractive_index_at_589_nm_by_polarisation": {"across c": 3.79, "along c": 3.56}, "birefringence_at_long_wavelengths": 0.138, "birefringence_at_589_nm": 0.23, "abbe_number": null, "onset_of_direct_absorption_at_1_per_μm_eV": 2.18, "onset_above_band_gap_eV": 0.55, "onset_of_direct_absorption_at_10_per_μm_eV": 2.3, "direct_absorption_at_589_nm_per_μm": 0, "efficiency_of_an_ideal_solar_cell_0.5_μm_thick_by_direct_absorption_percent": 13.2}, "ground_state": {"method": "r²SCAN", "program": "dft", "energy_above_hull_meV_per_atom": 60, "magnetic_order": "none"}, "notes_on_the_results": {"notes": ["Every transition is moved up by 0.30 eV, which makes the least direct gap 2.18 eV, as in HSE06. The band gap in HSE06 is 1.62 eV, and without phonons nothing is absorbed between the two.", "The transition across r²SCAN's least direct gap, at L, is allowed: its Kane energy 2|p|²/m is 1.11 eV, as a mean over polarisations (0.55 across c and 2.2 along c). Another strong transition lies only 0.13 eV higher, and isn't counted.", "Up to 9 eV, the mean ε₂, smoothed by 0.1 eV, has peaks of 12 at 2.8 eV and 13 at 5.4 eV.", "The mean index rises by 0.5858 from 656 to 486 nm, for an Abbe number of 4.7, which doesn't count, since the crystal absorbs at or near those wavelengths.", "Sunlight (AM1.5G) offers 24.8 mA/cm² above the band gap of 1.62 eV, of which a film 500 nm thick on a mirror, with no reflection at its front, absorbs 11.0 by direct transitions. With only the radiative loss of a perfect absorber with that gap, a film's efficiency would be 13.2%. With so indirect a gap a real film also absorbs with a phonon's help, as silicon does, and could be far more efficient."]}, "run_times": {"this_property": ["HSE06 single point with band energies (6 atoms, 144 k-points, bands at 1 k-point): 15 s on 16 vCPUs (Intel Xeon).", "r²SCAN single point with independent-particle optics (6 atoms, 144 k-points, 62 bands, k·p interpolation between the k-points): 24 s on 4 vCPUs (Intel Xeon).", "r²SCAN single point with independent-particle optics (6 atoms, 144 k-points, 1 k-point for the optics, 23 empty bands): 9 s on 4 vCPUs (Intel Xeon).", "Together these used 6.2 vCPU-minutes."]}}